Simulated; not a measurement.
{"formula": "Cs2SrHgCl6", "space_group": "Fm-3m", "property": "orbital make-up of the electronic states", "method": {"name": "r²SCAN+rVV10, with Löwdin's projections of the states", "program": "our DFT code", "known_error": "In our tests on 61 crystals, our DFT code and VASP agreed within 0.05 eV on a centre and 1 point on a share nine times in ten, but another choice of orbitals often changes a share by 10 to 60% of itself, and typically moves a centre by 0.1 eV, or by 0.3 for an early metal's d and 0.7 for a metal's p."}, "notes": ["Our DFT code projects the states on free atoms' orbitals, made orthogonal by Löwdin's method, and our own script averages over energy, so counts and shares are approximate.", "A shell's centre is the mean energy of the middle 80% of its filled states, over all its element's atoms, and its marks are the means around their 10% and 90% points. Its count includes its share of the bonds, so a formally empty shell has one too.", "Energies are from the valence-band top, and states are counted down to −17 eV. A shell may have gaps between its marks, so its centre is a mean and needn't be a level. Weight in a distant band can pull a mark far out, and the centre too.", "The shares of the highest filled and the lowest empty state are means over any states that are degenerate with them. Those within 0.3 eV can differ, since a flatter band nearby can outweigh that state.", "The empty d shell of Sr is projected on for the shares, and not for the counts.", "The empty d shell of Cs isn't projected on, so the other atoms' shares take in part of that weight.", "The d shell of Sr is wide enough to take in part of the neighbours' states, so its weight in the filled states can be too high.", "These states are calculated without spin–orbit coupling, which would split Cs 5p and Hg 5d.", "The remaining notes are on the crystal's structure and ground state.", "The gap of a halide in r²SCAN+rVV10 is typically 25 to 35% too narrow, by our tests."], "caution": "Some of these results are doubtful; see the notes after them.", "values": {"filled_shells": {"Cs 5p": {"electrons_per_atom": 6.0, "centre_eV": -6.29, "lower_mark_eV": -6.3, "upper_mark_eV": -6.2}, "Hg 5d": {"electrons_per_atom": 10.0, "centre_eV": -4.93, "lower_mark_eV": -5.2, "upper_mark_eV": -2.9}, "Cl 3p": {"electrons_per_atom": 5.7, "centre_eV": -1.19, "lower_mark_eV": -2.9, "upper_mark_eV": -0.4}}, "shares_within_0.3_eV_of_the_valence_band_top_percent": {"Cl 3p": 81, "Hg 5d": 14, "Sr 4d": 2, "the rest": 3}, "shares_within_0.3_eV_of_the_conduction_band_bottom_percent": {"Cl 3p": 22, "the rest": 77}, "shares_of_the_highest_filled_state_percent": {"Cl 3p": 84, "Hg 5d": 14, "the rest": 2}, "shares_of_the_lowest_empty_state_percent": {"Cl 3p": 18, "the rest": 82}}, "structure": {"cell": {"a": 10.898}, "sites": [["Cs", "8c", 0.25, 0.25, 0.25], ["Sr", "4a", 0, 0, 0], ["Hg", "4b", 0.5, 0.5, 0.5], ["Cl", "24e", 0.2576, 0, 0]], "relaxed_in": "r²SCAN+rVV10", "starting_structure": "a calculated one from the Alexandria database"}, "ground_state": {"method": "r²SCAN+rVV10", "program": "our DFT code", "energy_above_hull_meV_per_atom": 31, "magnetic_order": "none"}, "notes_on_the_results": {"notes": ["The highest energy at which Cs 5p holds most of the states is −6.20 eV, and the next band begins 0.90 eV above that.", "The rest of the states lies in shells that aren't named, such as most elements' outer s, or in no orbital, as between the atoms. At the conduction-band bottom it is so large that the named shells are a poor description. Most metals' empty p shells aren't projected on, so their neighbours' counts and shares take in part of that weight."]}, "run_times": {"this_property": ["Our DFT code, r²SCAN+rVV10 single point with density of states, 2 runs (10 atoms, 4×4×4 k-mesh, 9×9×9 k-mesh for the density of states): 6 s each on 16 vCPUs (AMD EPYC).", "Of these, the runs added for the analysis of the shells (methods run: r²SCAN+rVV10) used 96 vCPU-seconds.", "Of these, the runs added for the analysis of the band edges (methods run: r²SCAN+rVV10) used 96 vCPU-seconds.", "A calculation may also rest on runs that weren't added for it."]}}